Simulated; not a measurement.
{"formula": "SrIrPdGaSn", "space_group": "P4/nmm", "property": "electric field gradients and quadrupole couplings", "method": {"name": "r²SCAN", "program": "our DFT code", "known_error": "These runs use's own PAW data, which differ from the ground state's."}, "notes": ["The gradients are for atoms at rest. Vzz is the tensor's principal value of largest size. A coupling is the size of eQVzz/h, for the isotope's tabulated quadrupole moment Q (Stone, IAEA, INDC(NDS)-0833, 2021).", "Spin–orbit coupling is left out, which can move the gradients at and beside Ir and Sn. In our tests it moved some heavy elements' by next to nothing, and Bi's in Bi₂Se₃ by over half."], "caution": "Some of these results are doubtful; see the notes after them.", "structure": {"origin_choice": 2, "cell": {"a": 4.418, "c": 10.798}, "sites": [["Sr", "2c", 0.25, 0.25, 0.2525], ["Ir", "2a", 0.75, 0.25, 0], ["Pd", "2c", 0.25, 0.25, 0.6168], ["Ga", "2b", 0.75, 0.25, 0.5], ["Sn", "2c", 0.25, 0.25, 0.8677]], "relaxed_in": "r²SCAN", "starting_structure": "a calculated one from the Open Quantum Materials Database"}, "values": {"sites": {"Sr": {"Vzz_1e21_V_per_m2": -1.0, "asymmetry": 0.0, "isotope": "87Sr", "quadrupole_coupling_size_MHz": 7.39, "highest_NQR_line_MHz": 1.23}, "Ir": {"Vzz_1e21_V_per_m2": 4.71, "asymmetry": 0.0, "Vzz_axis": "along c", "isotope": "191Ir", "quadrupole_coupling_size_MHz": 93.0, "highest_NQR_line_MHz": 46.5}, "Pd": {"Vzz_1e21_V_per_m2": -3.25, "asymmetry": 0.0, "isotope": "105Pd", "quadrupole_coupling_size_MHz": 51.9, "highest_NQR_line_MHz": 15.6}, "Ga": {"Vzz_1e21_V_per_m2": -1.42, "asymmetry": 0.0, "isotope": "69Ga", "quadrupole_coupling_size_MHz": 5.86, "highest_NQR_line_MHz": 2.93}, "Sn": {"Vzz_1e21_V_per_m2": -1.37, "asymmetry": 0.0}}}, "ground_state": {"method": "r²SCAN", "program": "our DFT code", "energy_above_hull_meV_per_atom": 75, "magnetic_order": "none"}, "notes_on_the_results": {"notes": ["By Löwdin's projections in our DFT code, Ir's d orbitals hold 8.18 electrons, and dxy + dx²−y² − (dxz + dyz)/2 − dz² is −0.18, with z along the axis of Vzz. These counts move charge from anions to cations, so they compare only between sites with like neighbours, and to about 0.03 electron. A positive imbalance makes Vzz more positive, but uneven p orbitals, which aren't counted, often outweigh it.", "The gradient at Pd is what is left of large parts that cancel. In our repeats of gradients over 0.3 × 10²¹ V/m² that passed our other checks, our DFT code's and VASP's sizes differed by over a quarter at 3 of 36 sites of Pd.", "The gradient at Ir is less sure than the known error says.", "At Sr, Pd, Ga and Sn, a coarser mesh of k-points may change the gradient by up to a quarter, or by 0.04 × 10²¹ V/m² where it is small."]}, "run_times": {"this_property": ["Our DFT code, r²SCAN single point with electric field gradients (10 atoms, 1,960 k-points): 74 s on 4 vCPUs (Intel Xeon).", "Our DFT code, r²SCAN single point with electric field gradients on a coarser k-mesh as a check (10 atoms, 864 k-points): 59 s on 4 vCPUs (Intel Xeon).", "Our DFT code, r²SCAN single point (10 atoms, 384 k-points): 37 s on 4 vCPUs (Intel Xeon).", "Together these used 11 vCPU-minutes."]}}